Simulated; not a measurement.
{"formula": "Ca2BiPdO6", "space_group": "P2_1/c", "property": "Bader charges", "method": {"name": "r²SCAN, with Bader's analysis of the density", "program": "our DFT code", "known_error": "In our tests on over 100 crystals, our DFT code's and VASP's mean charges of an element differed by 0.01 e in the median, and by about 0.3 e at most, in perchlorates, where our DFT code's match a calculation with all the electrons."}, "notes": ["A Bader charge is not an oxidation state: in a salt it's usually smaller, and in an alloy it also counts how the atoms share the space.", "Our own script averages the atoms' charges, and gives any maximum of the density on a bond between two like atoms of a non-metal or metalloid to those atoms.", "Electrons between the atoms, as in an electride, count as an atom's unless the density has a maximum there.", "The values leave out spin–orbit coupling."], "values": {"mean_charges_e": {"Ca": 1.61, "Bi": 2.33, "Pd": 1.42, "O": -1.16}, "mean_basin_volumes_Å3": {"Ca": 11.7, "Bi": 13.7, "Pd": 11.4, "O": 13.2}}, "structure": {"cell": {"a": 5.558, "b": 5.783, "c": 9.622, "beta": 124.31}, "sites": [["Ca", "4e", 0.2711, 0.0615, 0.7523], ["Bi", "2a", 0, 0, 0], ["Pd", "2d", 0.5, 0, 0.5], ["O", "4e", 0.1456, 0.0463, 0.2595], ["O", "4e", 0.263, 0.6939, 0.0594], ["O", "4e", 0.371, 0.2052, 0.0576]], "relaxed_in": "r²SCAN", "starting_structure": "a calculated one from the Alexandria database"}, "ground_state": {"method": "r²SCAN", "program": "our DFT code", "energy_above_hull_meV_per_atom": 45, "magnetic_order": "none"}, "run_times": {"this_property": ["Our DFT code, r²SCAN single point with Bader charges (20 atoms, 350 k-points): 23 s on 16 vCPUs (AMD EPYC)."]}}